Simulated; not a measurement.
{"formula": "CaTe2", "space_group": "Pa-3", "property": "point defect", "of": {"defect": "F on Te's site"}, "method": {"name": "HSE06 supercell at one k-point, with the atoms held where r²SCAN+rVV10 left them after a search in PBEsol, and corrected for its size", "program": "VASP 6.6.1, with our DFT code for the band gap and the permittivities, and pydefect 0.10.1 for the correction"}, "notes": ["Charges from +1 to −1 were calculated, in a supercell of 48 atoms whose images lie 13.0 Å apart. There, at one mean-value k-point, away from Γ, VASP relaxed twelve defect structures with PBEsol, and then, with r²SCAN+rVV10, the best at each charge that the defect held. A relaxation stops, often at its first step in the second functional, once it is predicted to gain under 4 meV more in the first or 8 meV in the second, and that gain is counted. One that runs out of steps may have up to 50 meV left. The size correction (after Kumagai and Oba) uses a static permittivity of 8.9.", "Only the nearest neighbours are listed, so longer bonds may be left out.", "The remaining notes are on the crystal's structure and ground state.", "The gap in r²SCAN+rVV10 is typically 20 to 30% too narrow, by our tests.", "With spin–orbit coupling a gap in r²SCAN+rVV10 is usually too narrow, so it needn't be nearer the real one than the gap without."], "caution": "Some of these results are doubtful; see the notes after them.", "structure": {"cell": {"a": 7.522}, "sites": [["Ca", "4a", 0, 0, 0], ["Te", "8c", 0.3937, 0.3937, 0.3937]], "relaxed_in": "r²SCAN+rVV10", "starting_structure": "a guess, made by putting other elements into another crystal's structure, and relaxing or resizing it with learned potentials"}, "values": {"host_band_gap_eV": 2.59, "stable_charges": [1, -1], "transition_levels": [{"charges": "+1/-1", "above_valence_band_eV": 0.75, "below_conduction_band_eV": 1.84}]}, "ground_state": {"method": "r²SCAN+rVV10", "program": "our DFT code", "energy_above_hull_meV_per_atom": 86, "magnetic_order": "none"}, "notes_on_the_results": {"notes": ["VASP then ran HSE06 on three of the defect's structures and on the perfect cell, with the atoms held. Those are the states that were stable in r²SCAN or might become so, and the hybrid hasn't tested any other charge. The valence-band top is the perfect cell's highest level, moved by r²SCAN's step from its k-point to the true top, and the gap of 2.6 eV is HSE06's by our DFT code. These values leave out spin–orbit coupling, which narrows the ground state's gap by 0.12 eV.", "As the Fermi level rises through the gap, the defect's charge goes from +1 to −1. (+1/−1) lies 0.75 eV above the valence-band top and 1.84 eV below the conduction-band bottom. It takes more than one electron at once (negative U), and there the charge 0 lies 0.23 eV higher.", "Counting from the valence-band top, the study from r²SCAN+rVV10's energies, in the same gap, has (+1/−1) at 0.56 eV.", "At a charge of +1, it has 2 Ca at 2.16 Å, where Te had 1 Te at 2.77 Å and 3 Ca at 3.17 Å (of which 1 Ca is now 4.41 Å away and 1 Te is now 3.62 Å away), and lies 0.9 Å off the site, and one Te atom has moved 1.1 Å towards the defect's site. At a charge of −1, it has 3 Ca at 2.32 Å, where Te had 1 Te at 2.77 Å and 3 Ca at 3.17 Å (of which 1 Te is now 3.24 Å away), and lies 1.0 Å off the site, and 3 Ca atoms have moved 0.8 Å towards the defect's site.", "HSE06 often makes so wide a gap too narrow, by a few tenths of an eV or, in the widest, by over 2 eV, so levels may lie further from one edge or both than is given, and one just inside the true gap may be missed.", "The remaining notes are on the crystal's structure and ground state.", "Another structure of this formula, one built by analogy with a form of BaTe₂, in space group I4/mcm, lies 40 meV per atom below the crystal."], "on_the_method": {"known_error": "Twenty donors' levels were 0.13 eV from measured ones on average, but the eight deeper than 0.1 eV were 0.3 off and the worst 1.2."}}, "run_times": {"this_property": ["Our DFT code, r²SCAN single point, 2 runs (12 atoms): 3 s (3×3×3 k-mesh) and 4 s (5×5×5 k-mesh) on 4 vCPUs (AMD EPYC).", "Our DFT code, r²SCAN single point with band energies, 4 runs (12 atoms): from 5 s (3×3×3 k-mesh, bands at 17 k-points) to 7 s (54 k-points, bands at 4 k-points) on 4 vCPUs, summing to 25 s.", "Our DFT code, HSE06 single point with band energies (12 atoms, 3×3×3 k-mesh, bands at 3 k-points): 71 s on 16 vCPUs (Intel Xeon).", "Our DFT code, r²SCAN DFPT Γ-point phonons, permittivity and Born charges with their ground state (12 atoms, 32 k-points, further k-points of its own for the field's response): 58 s on 16 vCPUs (Intel Xeon).", "pydefect, finite-size charge corrections, 12 runs: 1 to 2 s each on 4 vCPUs (AMD EPYC), summing to 21 s.", "Its runs, timed or not, include those on the perfect crystal, and the semilocal search for the defect's structures."]}}